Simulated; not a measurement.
{"formula": "Y2CuSi", "space_group": "P2_1/m", "property": "plasma frequency and Fermi velocity", "method": {"name": "r²SCAN", "program": "The DFT code and BoltzTraP2 26.3.1", "known_error": "In our tests on 28 metals, its plasma frequencies missed the measured ones by 13% in the median and were mostly too high, most of all in the magnets Fe and FeSn, at 1.7 and 2.6 times the measured."}, "notes": ["BoltzTraP2 interpolated the bands from 2328 irreducible k-points. The sums over the Fermi surface are at 300 K, without spin–orbit coupling. The plasma frequency is Drude's, unscreened. All electrons are taken to have one mean free path λ, which isn't calculated. Correlations that make electrons heavier are left out.", "These are the figures of the magnetic order that is given, and can change much with that order.", "The remaining notes are on the crystal's structure and ground state.", "r²SCAN can give a metal moments that are too large, or that the real one lacks, and can choose the wrong order."], "structure": {"cell": {"a": 5.871, "b": 4.09, "c": 7.79, "beta": 109.54}, "sites": [["Y", "2e", 0.2041, 0.25, 0.4143], ["Y", "2e", 0.2172, 0.25, 0.9396], ["Cu", "2e", 0.6133, 0.25, 0.7754], ["Si", "2e", 0.6448, 0.25, 0.2894]], "relaxed_in": "r²SCAN", "starting_structure": "a calculated one from the Alexandria database"}, "values": {"plasma_frequency_eV": 2.15, "rms_fermi_velocity_1e5_m_per_s": 2.77, "resistivity_times_mean_free_path_1e-16_ohm_m2": 32.5, "lowest_plasma_frequency_eV": 1.95, "highest_plasma_frequency_eV": 2.31, "resistivity_times_mean_free_path_along_best_axis_1e-16_ohm_m2": 28.5, "resistivity_times_mean_free_path_along_worst_axis_1e-16_ohm_m2": 39.7, "spin_polarisation_of_current_percent": 46}, "ground_state": {"method": "r²SCAN", "program": "dft", "energy_above_hull_meV_per_atom": 17, "magnetic_order": "ferromagnetic", "kind_of_order_is_decided_in_this_method": false}, "notes_on_the_results": {"notes": ["The plasma frequency is 2.31 eV along c, 2.18 along b and 1.95 normal to the bc plane, with a root mean square of 2.15.", "The resistivity times λ is 28.5 × 10⁻¹⁶ Ω m² at 6° from c, 31.3 along b and 39.7 at 6° from the normal to the bc plane, with a harmonic mean of 32.5.", "The mean plasma frequency is 1.84 eV for the majority spin and 1.11 eV for the minority spin, which add in squares. In these sums the two spins have 0.38 and 0.13 states per eV and atom, with root-mean-square velocities of 2.74 and 2.87 × 10⁵ m/s. With one relaxation time, the current's spin polarisation is 46%, in favour of the majority spin."]}, "run_times": {"this_property": ["r²SCAN single point with band energies, 10 runs (8 atoms, 490 k-points, spin-polarised): from 21 s (bands at 124 k-points) to 40 s (bands at 776 k-points) on 16 vCPUs, summing to 5.3 min.", "BoltzTraP2, band interpolation and Boltzmann transport, 4 runs (8 atoms, 13 bands): from 4 s (124 irreducible k-points) to 30 s (2,328 irreducible k-points) on 4 vCPUs (AMD EPYC), summing to 46 s.", "Together these used 87 vCPU-minutes."]}}